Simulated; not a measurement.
{"series": "on several surfaces: first Zr(NMe₂)₄ binds at X–H and loses NMe₂ as HNMe₂; and in this step NH₃ replaces the grafted group's NMe₂ with NH₂, releasing HNMe₂", "what_changes": "the surface", "about": "These values are gathered from the members' own records, and the series may have further members that aren't given here. A pair of members is compared in the methods that have both. The methods disagree on it if two put it in opposite orders, each by more than any stated margin, and it's otherwise too close to tell if one is within that margin. Signs are counted likewise. A percentage is null where the mean size is within the margin. Agreement between methods doesn't show that they're right.", "quantities": [{"quantity": "the barrier from the lowest earlier minimum on the surface to the saddle, in eV", "methods_and_checks": ["Plane-wave PAW DFT on slabs in the DFT code, with no zero-point terms. A learned potential proposed the structures, r²SCAN+rVV10 converged them, and any other method is a single point on those. This sort of step missed our check against measurements. Against 4 measured apparent activation energies, of silanes with silica's OH and of water with Al–CH₃, with zero-point terms added, r²SCAN+rVV10 was off by 0.27 eV on average (31% of their mean size), and too low in 2. On the same structures the error was 0.26 eV (30%) in HSE06-D3(BJ), 0.28 eV (33%) in rev-vdW-DF2, 0.48 eV (56%) in RPBE. Of 5 differences over 0.3 eV between those cases, r²SCAN+rVV10 had the right sign in 3, and was off by 0.45 eV (55%) on average. One reference was measured in supercritical CO₂, and one is our slope through two measured rates. No barrier of a metal precursor, or on a nitride, was checked. As a rough test of energies, one molecule's ligand exchanges in r²SCAN+rVV10 released this share of a whole cycle's measured heat, which includes the film's condensation: 72% for Al₂O₃. RPBE has no dispersion term, so can put a state that dispersion binds, as it does a large adsorbed molecule, far too high. The methods' agreement is therefore also counted without it. A value “on a cluster” is a hybrid's on the slab, corrected to the named method on a cluster that is cut from it, and so isn't independent of that hybrid's."], "members": [{"member": "α-cristobalite SiO₂(101) with 4.9 single silanols per nm²", "note": "Its own record lists a doubt. It counts from a metastable form of the surface, which other members may not.", "r²SCAN+rVV10": 1.09, "CCSD(T) on a cluster": 1.21, "HSE06-D3(BJ)": 1.15, "rev-vdW-DF2": 1.09, "RPBE": 1.25, "ωB97M-V": 1.2}, {"member": "β-Si₃N₄(0001) with 6.0 NH₂ and 6.0 NH per nm²", "r²SCAN+rVV10": 0.87, "CCSD(T) on a cluster": 0.98, "HSE06-D3(BJ)": 0.88, "rev-vdW-DF2": 0.83, "RPBE": 0.75, "ωB97M-V": 0.98}], "agreement": {"margin": 0.03, "all methods but CCSD(T) on a cluster and RPBE": {"on_each_member's_sign": {"agree": 2, "disagree": 0}, "on_each_pair's_order": {"agree": 1, "disagree": 0}}, "all methods": {"on_each_member's_sign": {"agree": 2, "disagree": 0}, "on_each_pair's_order": {"agree": 1, "disagree": 0}}, "HSE06-D3(BJ) against r²SCAN+rVV10": {"on_each_member's_sign": {"agree": 2, "disagree": 0}, "on_each_pair's_order": {"agree": 1, "disagree": 0}, "mean_difference": 0.035, "mean_absolute_difference_as_percent_of_the_mean_size": 3.6, "mean_absolute_difference_in_changes_between_members_as_percent_of_their_mean_size": 22.7}, "rev-vdW-DF2 against r²SCAN+rVV10": {"on_each_member's_sign": {"agree": 2, "disagree": 0}, "on_each_pair's_order": {"agree": 1, "disagree": 0}, "mean_difference": -0.02, "mean_absolute_difference_as_percent_of_the_mean_size": 2.0, "mean_absolute_difference_in_changes_between_members_as_percent_of_their_mean_size": 18.2}, "ωB97M-V against r²SCAN+rVV10": {"on_each_member's_sign": {"agree": 2, "disagree": 0}, "on_each_pair's_order": {"agree": 1, "disagree": 0}, "mean_difference": 0.11, "mean_absolute_difference_as_percent_of_the_mean_size": 11.2, "mean_absolute_difference_in_changes_between_members_as_percent_of_their_mean_size": 0.0}, "CCSD(T) on a cluster against r²SCAN+rVV10": {"on_each_member's_sign": {"agree": 2, "disagree": 0}, "on_each_pair's_order": {"agree": 1, "disagree": 0}, "mean_difference": 0.115, "mean_absolute_difference_as_percent_of_the_mean_size": 11.7, "mean_absolute_difference_in_changes_between_members_as_percent_of_their_mean_size": 4.5}, "RPBE against r²SCAN+rVV10": {"on_each_member's_sign": {"agree": 2, "disagree": 0}, "on_each_pair's_order": {"agree": 1, "disagree": 0}, "mean_difference": 0.02, "mean_absolute_difference_as_percent_of_the_mean_size": 14.3, "mean_absolute_difference_in_changes_between_members_as_percent_of_their_mean_size": 127.3}}}, {"quantity": "the largest rise on the whole way from the reactants to the products, any desorption included, in eV", "methods_and_checks": ["Plane-wave PAW DFT on slabs in the DFT code, with no zero-point terms. A learned potential proposed the structures, r²SCAN+rVV10 converged them, and any other method is a single point on those. This sort of step missed our check against measurements. Against 4 measured apparent activation energies, of silanes with silica's OH and of water with Al–CH₃, with zero-point terms added, r²SCAN+rVV10 was off by 0.27 eV on average (31% of their mean size), and too low in 2. On the same structures the error was 0.26 eV (30%) in HSE06-D3(BJ), 0.28 eV (33%) in rev-vdW-DF2, 0.48 eV (56%) in RPBE. Of 5 differences over 0.3 eV between those cases, r²SCAN+rVV10 had the right sign in 3, and was off by 0.45 eV (55%) on average. One reference was measured in supercritical CO₂, and one is our slope through two measured rates. No barrier of a metal precursor, or on a nitride, was checked. As a rough test of energies, one molecule's ligand exchanges in r²SCAN+rVV10 released this share of a whole cycle's measured heat, which includes the film's condensation: 72% for Al₂O₃. RPBE has no dispersion term, so can put a state that dispersion binds, as it does a large adsorbed molecule, far too high. The methods' agreement is therefore also counted without it. A value “on a cluster” is a hybrid's on the slab, corrected to the named method on a cluster that is cut from it, and so isn't independent of that hybrid's."], "members": [{"member": "α-cristobalite SiO₂(101) with 4.9 single silanols per nm²", "note": "Its own record lists a doubt. It counts from a metastable form of the surface, which other members may not.", "r²SCAN+rVV10": 1.09, "CCSD(T) on a cluster": 1.21, "HSE06-D3(BJ)": 1.15, "rev-vdW-DF2": 1.09, "RPBE": 1.25, "ωB97M-V": 1.2}, {"member": "β-Si₃N₄(0001) with 6.0 NH₂ and 6.0 NH per nm²", "r²SCAN+rVV10": 0.87, "CCSD(T) on a cluster": 0.98, "HSE06-D3(BJ)": 0.88, "rev-vdW-DF2": 0.83, "RPBE": 0.75, "ωB97M-V": 0.98}], "agreement": {"margin": 0.03, "all methods but CCSD(T) on a cluster and RPBE": {"on_each_member's_sign": {"agree": 2, "disagree": 0}, "on_each_pair's_order": {"agree": 1, "disagree": 0}}, "all methods": {"on_each_member's_sign": {"agree": 2, "disagree": 0}, "on_each_pair's_order": {"agree": 1, "disagree": 0}}, "HSE06-D3(BJ) against r²SCAN+rVV10": {"on_each_member's_sign": {"agree": 2, "disagree": 0}, "on_each_pair's_order": {"agree": 1, "disagree": 0}, "mean_difference": 0.035, "mean_absolute_difference_as_percent_of_the_mean_size": 3.6, "mean_absolute_difference_in_changes_between_members_as_percent_of_their_mean_size": 22.7}, "rev-vdW-DF2 against r²SCAN+rVV10": {"on_each_member's_sign": {"agree": 2, "disagree": 0}, "on_each_pair's_order": {"agree": 1, "disagree": 0}, "mean_difference": -0.02, "mean_absolute_difference_as_percent_of_the_mean_size": 2.0, "mean_absolute_difference_in_changes_between_members_as_percent_of_their_mean_size": 18.2}, "ωB97M-V against r²SCAN+rVV10": {"on_each_member's_sign": {"agree": 2, "disagree": 0}, "on_each_pair's_order": {"agree": 1, "disagree": 0}, "mean_difference": 0.11, "mean_absolute_difference_as_percent_of_the_mean_size": 11.2, "mean_absolute_difference_in_changes_between_members_as_percent_of_their_mean_size": 0.0}, "CCSD(T) on a cluster against r²SCAN+rVV10": {"on_each_member's_sign": {"agree": 2, "disagree": 0}, "on_each_pair's_order": {"agree": 1, "disagree": 0}, "mean_difference": 0.115, "mean_absolute_difference_as_percent_of_the_mean_size": 11.7, "mean_absolute_difference_in_changes_between_members_as_percent_of_their_mean_size": 4.5}, "RPBE against r²SCAN+rVV10": {"on_each_member's_sign": {"agree": 2, "disagree": 0}, "on_each_pair's_order": {"agree": 1, "disagree": 0}, "mean_difference": 0.02, "mean_absolute_difference_as_percent_of_the_mean_size": 14.3, "mean_absolute_difference_in_changes_between_members_as_percent_of_their_mean_size": 127.3}}}, {"quantity": "the saddle's energy from the gas, in eV", "methods_and_checks": ["Plane-wave PAW DFT on slabs in the DFT code, with no zero-point terms. A learned potential proposed the structures, r²SCAN+rVV10 converged them, and any other method is a single point on those. This sort of step missed our check against measurements. Against 4 measured apparent activation energies, of silanes with silica's OH and of water with Al–CH₃, with zero-point terms added, r²SCAN+rVV10 was off by 0.27 eV on average (31% of their mean size), and too low in 2. On the same structures the error was 0.26 eV (30%) in HSE06-D3(BJ), 0.28 eV (33%) in rev-vdW-DF2, 0.48 eV (56%) in RPBE. Of 5 differences over 0.3 eV between those cases, r²SCAN+rVV10 had the right sign in 3, and was off by 0.45 eV (55%) on average. One reference was measured in supercritical CO₂, and one is our slope through two measured rates. No barrier of a metal precursor, or on a nitride, was checked. As a rough test of energies, one molecule's ligand exchanges in r²SCAN+rVV10 released this share of a whole cycle's measured heat, which includes the film's condensation: 72% for Al₂O₃. RPBE has no dispersion term, so can put a state that dispersion binds, as it does a large adsorbed molecule, far too high. The methods' agreement is therefore also counted without it. A value “on a cluster” is a hybrid's on the slab, corrected to the named method on a cluster that is cut from it, and so isn't independent of that hybrid's."], "members": [{"member": "α-cristobalite SiO₂(101) with 4.9 single silanols per nm²", "note": "Its own record lists a doubt. It counts from a metastable form of the surface, which other members may not.", "r²SCAN+rVV10": 0.33, "CCSD(T) on a cluster": 0.42, "HSE06-D3(BJ)": 0.51, "rev-vdW-DF2": 0.46, "RPBE": 1.22, "ωB97M-V": 0.43}, {"member": "β-Si₃N₄(0001) with 6.0 NH₂ and 6.0 NH per nm²", "r²SCAN+rVV10": 0.17, "CCSD(T) on a cluster": 0.35, "HSE06-D3(BJ)": 0.17, "rev-vdW-DF2": 0.2, "RPBE": 0.42, "ωB97M-V": 0.33}], "agreement": {"margin": 0.03, "all methods but CCSD(T) on a cluster and RPBE": {"on_each_member's_sign": {"agree": 2, "disagree": 0}, "on_each_pair's_order": {"agree": 1, "disagree": 0}}, "all methods": {"on_each_member's_sign": {"agree": 2, "disagree": 0}, "on_each_pair's_order": {"agree": 1, "disagree": 0}}, "HSE06-D3(BJ) against r²SCAN+rVV10": {"on_each_member's_sign": {"agree": 2, "disagree": 0}, "on_each_pair's_order": {"agree": 1, "disagree": 0}, "mean_difference": 0.09, "mean_absolute_difference_as_percent_of_the_mean_size": 36.0, "mean_absolute_difference_in_changes_between_members_as_percent_of_their_mean_size": 112.5}, "rev-vdW-DF2 against r²SCAN+rVV10": {"on_each_member's_sign": {"agree": 2, "disagree": 0}, "on_each_pair's_order": {"agree": 1, "disagree": 0}, "mean_difference": 0.08, "mean_absolute_difference_as_percent_of_the_mean_size": 32.0, "mean_absolute_difference_in_changes_between_members_as_percent_of_their_mean_size": 62.5}, "ωB97M-V against r²SCAN+rVV10": {"on_each_member's_sign": {"agree": 2, "disagree": 0}, "on_each_pair's_order": {"agree": 1, "disagree": 0}, "mean_difference": 0.13, "mean_absolute_difference_as_percent_of_the_mean_size": 52.0, "mean_absolute_difference_in_changes_between_members_as_percent_of_their_mean_size": 37.5}, "CCSD(T) on a cluster against r²SCAN+rVV10": {"on_each_member's_sign": {"agree": 2, "disagree": 0}, "on_each_pair's_order": {"agree": 1, "disagree": 0}, "mean_difference": 0.135, "mean_absolute_difference_as_percent_of_the_mean_size": 54.0, "mean_absolute_difference_in_changes_between_members_as_percent_of_their_mean_size": 56.2}, "RPBE against r²SCAN+rVV10": {"on_each_member's_sign": {"agree": 2, "disagree": 0}, "on_each_pair's_order": {"agree": 1, "disagree": 0}, "mean_difference": 0.57, "mean_absolute_difference_as_percent_of_the_mean_size": 228.0, "mean_absolute_difference_in_changes_between_members_as_percent_of_their_mean_size": 400.0}}}, {"quantity": "the adsorption energy, in eV", "methods_and_checks": ["Plane-wave PAW DFT on slabs in the DFT code, with no zero-point terms. A learned potential proposed the structures, r²SCAN+rVV10 converged them, and any other method is a single point on those. This sort of step missed our check against measurements. Against 4 measured apparent activation energies, of silanes with silica's OH and of water with Al–CH₃, with zero-point terms added, r²SCAN+rVV10 was off by 0.27 eV on average (31% of their mean size), and too low in 2. On the same structures the error was 0.26 eV (30%) in HSE06-D3(BJ), 0.28 eV (33%) in rev-vdW-DF2, 0.48 eV (56%) in RPBE. Of 5 differences over 0.3 eV between those cases, r²SCAN+rVV10 had the right sign in 3, and was off by 0.45 eV (55%) on average. One reference was measured in supercritical CO₂, and one is our slope through two measured rates. No barrier of a metal precursor, or on a nitride, was checked. As a rough test of energies, one molecule's ligand exchanges in r²SCAN+rVV10 released this share of a whole cycle's measured heat, which includes the film's condensation: 72% for Al₂O₃. RPBE has no dispersion term, so can put a state that dispersion binds, as it does a large adsorbed molecule, far too high. The methods' agreement is therefore also counted without it. A value “on a cluster” is a hybrid's on the slab, corrected to the named method on a cluster that is cut from it, and so isn't independent of that hybrid's."], "members": [{"member": "α-cristobalite SiO₂(101) with 4.9 single silanols per nm²", "note": "Its own record lists a doubt. It counts from a metastable form of the surface, which other members may not.", "r²SCAN+rVV10": -0.76, "CCSD(T) on a cluster": -0.79, "HSE06-D3(BJ)": -0.64, "rev-vdW-DF2": -0.63, "RPBE": -0.02, "ωB97M-V": -0.76}, {"member": "β-Si₃N₄(0001) with 6.0 NH₂ and 6.0 NH per nm²", "note": "In its adsorbed state a bond of the surface's own has already changed.", "r²SCAN+rVV10": -0.7, "CCSD(T) on a cluster": -0.63, "HSE06-D3(BJ)": -0.7, "rev-vdW-DF2": -0.63, "RPBE": -0.32, "ωB97M-V": -0.65}], "agreement": {"margin": 0.03, "all methods but CCSD(T) on a cluster and RPBE": {"on_each_member's_sign": {"agree": 2, "disagree": 0}, "on_each_pair's_order": {"agree": 0, "disagree": 1}}, "all methods": {"on_each_member's_sign": {"agree": 1, "disagree": 0, "too_close_to_tell": 1}, "on_each_pair's_order": {"agree": 0, "disagree": 1}}, "HSE06-D3(BJ) against r²SCAN+rVV10": {"on_each_member's_sign": {"agree": 2, "disagree": 0}, "on_each_pair's_order": {"agree": 0, "disagree": 1}, "mean_difference": 0.06, "mean_absolute_difference_as_percent_of_the_mean_size": 8.2, "mean_absolute_difference_in_changes_between_members_as_percent_of_their_mean_size": 200.0}, "rev-vdW-DF2 against r²SCAN+rVV10": {"on_each_member's_sign": {"agree": 2, "disagree": 0}, "on_each_pair's_order": {"agree": 0, "disagree": 0, "too_close_to_tell": 1}, "mean_difference": 0.1, "mean_absolute_difference_as_percent_of_the_mean_size": 13.7, "mean_absolute_difference_in_changes_between_members_as_percent_of_their_mean_size": 100.0}, "ωB97M-V against r²SCAN+rVV10": {"on_each_member's_sign": {"agree": 2, "disagree": 0}, "on_each_pair's_order": {"agree": 1, "disagree": 0}, "mean_difference": 0.025, "mean_absolute_difference_as_percent_of_the_mean_size": 3.4, "mean_absolute_difference_in_changes_between_members_as_percent_of_their_mean_size": 83.3}, "CCSD(T) on a cluster against r²SCAN+rVV10": {"on_each_member's_sign": {"agree": 2, "disagree": 0}, "on_each_pair's_order": {"agree": 1, "disagree": 0}, "mean_difference": 0.02, "mean_absolute_difference_as_percent_of_the_mean_size": 6.8, "mean_absolute_difference_in_changes_between_members_as_percent_of_their_mean_size": 166.7}, "RPBE against r²SCAN+rVV10": {"on_each_member's_sign": {"agree": 1, "disagree": 0, "too_close_to_tell": 1}, "on_each_pair's_order": {"agree": 0, "disagree": 1}, "mean_difference": 0.56, "mean_absolute_difference_as_percent_of_the_mean_size": 76.7, "mean_absolute_difference_in_changes_between_members_as_percent_of_their_mean_size": 600.0}}}, {"quantity": "the reaction energy, in eV", "methods_and_checks": ["Plane-wave PAW DFT on slabs in the DFT code, with no zero-point terms. A learned potential proposed the structures, r²SCAN+rVV10 converged them, and any other method is a single point on those. This sort of step missed our check against measurements. Against 4 measured apparent activation energies, of silanes with silica's OH and of water with Al–CH₃, with zero-point terms added, r²SCAN+rVV10 was off by 0.27 eV on average (31% of their mean size), and too low in 2. On the same structures the error was 0.26 eV (30%) in HSE06-D3(BJ), 0.28 eV (33%) in rev-vdW-DF2, 0.48 eV (56%) in RPBE. Of 5 differences over 0.3 eV between those cases, r²SCAN+rVV10 had the right sign in 3, and was off by 0.45 eV (55%) on average. One reference was measured in supercritical CO₂, and one is our slope through two measured rates. No barrier of a metal precursor, or on a nitride, was checked. As a rough test of energies, one molecule's ligand exchanges in r²SCAN+rVV10 released this share of a whole cycle's measured heat, which includes the film's condensation: 72% for Al₂O₃. RPBE has no dispersion term, so can put a state that dispersion binds, as it does a large adsorbed molecule, far too high. The methods' agreement is therefore also counted without it. A value “on a cluster” is a hybrid's on the slab, corrected to the named method on a cluster that is cut from it, and so isn't independent of that hybrid's."], "members": [{"member": "α-cristobalite SiO₂(101) with 4.9 single silanols per nm²", "note": "Its own record lists a doubt. It counts from a metastable form of the surface, which other members may not.", "r²SCAN+rVV10": -0.03, "HSE06-D3(BJ)": -0.04, "rev-vdW-DF2": -0.02, "RPBE": -0.36, "ωB97M-V": -0.03}, {"member": "β-Si₃N₄(0001) with 6.0 NH₂ and 6.0 NH per nm²", "note": "In RPBE another of its products lies lower.", "r²SCAN+rVV10": -0.03, "HSE06-D3(BJ)": -0.03, "rev-vdW-DF2": -0.03, "RPBE": -0.38, "ωB97M-V": -0.02}], "agreement": {"margin": 0.03, "all methods but RPBE": {"on_each_member's_sign": {"agree": 0, "disagree": 0, "too_close_to_tell": 2}, "on_each_pair's_order": {"agree": 0, "disagree": 0, "too_close_to_tell": 1}}, "all methods": {"on_each_member's_sign": {"agree": 0, "disagree": 0, "too_close_to_tell": 2}, "on_each_pair's_order": {"agree": 0, "disagree": 0, "too_close_to_tell": 1}}, "HSE06-D3(BJ) against r²SCAN+rVV10": {"on_each_member's_sign": {"agree": 0, "disagree": 0, "too_close_to_tell": 2}, "on_each_pair's_order": {"agree": 0, "disagree": 0, "too_close_to_tell": 1}, "mean_difference": -0.005, "mean_absolute_difference_as_percent_of_the_mean_size": null, "mean_absolute_difference_in_changes_between_members_as_percent_of_their_mean_size": null}, "rev-vdW-DF2 against r²SCAN+rVV10": {"on_each_member's_sign": {"agree": 0, "disagree": 0, "too_close_to_tell": 2}, "on_each_pair's_order": {"agree": 0, "disagree": 0, "too_close_to_tell": 1}, "mean_difference": 0.005, "mean_absolute_difference_as_percent_of_the_mean_size": null, "mean_absolute_difference_in_changes_between_members_as_percent_of_their_mean_size": null}, "ωB97M-V against r²SCAN+rVV10": {"on_each_member's_sign": {"agree": 0, "disagree": 0, "too_close_to_tell": 2}, "on_each_pair's_order": {"agree": 0, "disagree": 0, "too_close_to_tell": 1}, "mean_difference": 0.005, "mean_absolute_difference_as_percent_of_the_mean_size": null, "mean_absolute_difference_in_changes_between_members_as_percent_of_their_mean_size": null}, "RPBE against r²SCAN+rVV10": {"on_each_member's_sign": {"agree": 0, "disagree": 0, "too_close_to_tell": 2}, "on_each_pair's_order": {"agree": 0, "disagree": 0, "too_close_to_tell": 1}, "mean_difference": -0.34, "mean_absolute_difference_as_percent_of_the_mean_size": null, "mean_absolute_difference_in_changes_between_members_as_percent_of_their_mean_size": null}}}]}